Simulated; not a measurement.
{"formula": "Cs2PuCl5", "space_group": "Pnma", "property": "electric field gradients and quadrupole couplings", "method": {"name": "r²SCAN+U (U = 1 eV on Pu)", "program": "dft", "known_error": "In our tests on 74 crystals, none a known magnet or with a U, 83 quadrupole couplings lay typically 10% from the measured ones, but small ones can be far off, and in four salts with nearly degenerate d orbitals Fe's Mössbauer splittings were mostly 1.6 to 3 times too large."}, "notes": ["The gradients are for atoms at rest. Vzz is the tensor's principal value of largest size. A coupling is the size of eQVzz/h, for the isotope's tabulated quadrupole moment Q (Stone, IAEA, INDC(NDS)-0833, 2021). A site's number counts its element's sites in the structure's order.", "Spin–orbit coupling is left out, which can move the gradients at and beside Pu. In our tests it moved some heavy elements' by next to nothing, and Bi's in Bi₂Se₃ by over half.", "The remaining notes are on the crystal's structure and ground state.", "With spin–orbit coupling a gap in r²SCAN+U is usually too narrow, so it needn't be nearer the real one than the gap without.", "r²SCAN+U can choose the wrong magnetic order, or give one to a crystal that really has none."], "caution": "Some of these results are doubtful; see the notes after them.", "values": {"sites": {"Cs1": {"Vzz_1e21_V_per_m2": -2.74, "asymmetry": 0.11, "isotope": "133Cs", "quadrupole_coupling_size_MHz": 0.227, "highest_NQR_line_MHz": 0.049}, "Cs2": {"Vzz_1e21_V_per_m2": -3.18, "asymmetry": 0.5, "isotope": "133Cs", "quadrupole_coupling_size_MHz": 0.264, "highest_NQR_line_MHz": 0.055}, "Pu": {"Vzz_1e21_V_per_m2": null}, "Cl1": {"Vzz_1e21_V_per_m2": 5.29, "asymmetry": 0.25, "Vzz_axis": "towards a neighbouring Pu", "isotope": "35Cl", "quadrupole_coupling_size_MHz": 10.5, "highest_NQR_line_MHz": 5.28}, "Cl2": {"Vzz_1e21_V_per_m2": 3.39, "asymmetry": 0.39, "Vzz_axis": "towards a neighbouring Pu", "isotope": "35Cl", "quadrupole_coupling_size_MHz": 6.69, "highest_NQR_line_MHz": 3.43}, "Cl3": {"Vzz_1e21_V_per_m2": 1.94, "asymmetry": 0.05, "Vzz_axis": "towards a neighbouring Pu", "isotope": "35Cl", "quadrupole_coupling_size_MHz": 3.84, "highest_NQR_line_MHz": 1.92}, "Cl4": {"Vzz_1e21_V_per_m2": 2.69, "asymmetry": 0.6, "isotope": "35Cl", "quadrupole_coupling_size_MHz": 5.32, "highest_NQR_line_MHz": 2.82}}}, "structure": {"cell": {"a": 9.703, "b": 7.648, "c": 15.441}, "sites": [["Cs", "4c", 0.0281, 0.25, 0.2103], ["Cs", "4c", 0.3312, 0.25, 0.9166], ["Pu", "4c", 0.3145, 0.25, 0.5661], ["Cl", "4a", 0, 0, 0], ["Cl", "4c", 0.2094, 0.25, 0.4029], ["Cl", "4c", 0.4767, 0.25, 0.7064], ["Cl", "8d", 0.1542, 0.5121, 0.6184]], "relaxed_in": "r²SCAN+U (U = 1 eV on Pu)", "starting_structure": "a calculated one from the Alexandria database"}, "ground_state": {"method": "r²SCAN+U", "program": "dft", "energy_above_hull_meV_per_atom": 1, "magnetic_order": "ferromagnetic", "kind_of_order_is_decided_in_this_method": false}, "notes_on_the_results": {"notes": ["In 10²¹ V/m², Vzz comes out as −12.3 (asymmetry 0.94) at Pu. That isn't given as a value, since the f shell may be partly filled, and this calculation can't be relied on for which of its orbitals are filled.", "By Löwdin's projections, Cl1's p orbital along the axis of Vzz holds 1.74 electrons, and the two across it 1.83 each on average; Cl2's p orbital along the axis of Vzz holds 1.77 electrons, and the two across it 1.84 each on average; Cl4's p orbital along the axis of Vzz holds 1.77 electrons, and the two across it 1.83 each on average. These counts move charge from anions to cations, so they compare only between sites with like neighbours, and to about 0.03 electron. In our tests an imbalance of under 0.2 electron followed the gradient poorly.", "The gradients are those of the magnetic state, whose order, uneven filling of the orbitals or slight distortion can give a site a gradient or an asymmetry that the structure's symmetry forbids. Where it makes a site's atoms differ, the largest is given. Vzz runs from −1.81 to +2.69 at Cl4. An NQR line leaves out the hyperfine field of that order, which would split it.", "Where the asymmetry is near 1, Vzz's sign and axis say little.", "The remaining notes are on the crystal's structure and ground state.", "The ground state's moments on plutonium are the spins alone, without the orbital moments that spin–orbit coupling brings. The real moments on plutonium, and their order, may be quite different, or they may vanish.", "The magnetic order is undecided, since the lowest states are too close to rank with confidence.", "An order of the f orbitals shifts atoms by up to 0.04 Å, which is averaged out in the structure that is given.", "The electrons with a U may settle in several states, and this is the lowest that a search found in this cell.", "The ground state's band edges weren't searched for again with spin–orbit coupling, so its gap with that may be too wide."]}, "run_times": {"this_property": ["r²SCAN+U single point with electric field gradients (32 atoms, 36 k-points, spin-polarised): 3.8 min on 16 vCPUs (Intel Xeon).", "r²SCAN+U single point (32 atoms, 36 k-points, spin-polarised): 5.1 min on 16 vCPUs (Intel Xeon).", "Together these used 2.4 vCPU-hours."]}}